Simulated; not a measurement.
{"formula": "Ca2Ga2O5", "space_group": "Ima2", "property": "barrier to an ion's migration", "of": {"ion": "Ca", "charge": 2, "mechanism": "vacancy", "path": "the easiest"}, "method": {"name": "r²SCAN in a supercell, on paths from nudged elastic bands in the learned potential PET-MAD", "program": "The DFT code, with UPET 0.3.1 and ASE 3.30 for the paths", "known_error": "For doubly charged ions in crystals without moments we have compared only four barriers with measurements, which plain r²SCAN missed by 0.1 to 0.3 eV, three of them too low."}, "notes": ["The barrier is the least energy, above the lowest form of one isolated vacancy, at which the hops that were found join into an endless path. The energy to make the vacancy, its binding to other defects, and zero-point motion are left out.", "The supercell has 72 atoms and repeats every 7.7 Å, with the crystal's lattice held. The vacancy is made by removing Ca²⁺, against a uniform background charge, so no polaron goes with it.", "The potential's own figures and the size corrections come from structures that the learned potential PET-MAD relaxed and DFT didn't. The potential was trained on r²SCAN, and has no notion of charge.", "Each energy has its own size correction, for the strain between the defect and its periodic copies, which the potential finds in a cell of 288 atoms. By a sum over point charges, the charge's interaction with its copies makes the barrier too high by about 2.9 eV divided by the static permittivity, which wasn't calculated.", "The search follows a limited number of forms and hops, and can miss a lower path.", "Fixed settings of the search for hops, unless a run says otherwise: BFGS relaxes the defect's forms to 0.015 eV/Å or for 150 steps, whichever comes first. Each hop is first relaxed halfway along, in up to 5 of the roomiest ways past the atoms in between. Only hops that may bear on a barrier, and a few more, get a band, by one of those ways. Another way gets one only if its middle lies below that band's top, so a lower way can be missed. A band starts with 5 to 9 images between its ends, and has springs of 1 eV/Å² and the improved tangent. FIRE moves it to 0.3 eV/Å or for 25 steps, and then, with its top image climbing and looser limits for the others, to 0.04 eV/Å or for 80 steps. A band that passes a resting place is split there. A top image that hasn't settled is then moved on its own, by BFGS. A hop is given up if its ends relax to other places, if over 0.12 eV/Å is left on its top image, or if an atom jumps over 2.2 Å between images. In a larger cell BFGS relaxes each form and saddle to 0.01 eV/Å or for 110 steps, with a saddle kept from moving along its band. Any band still running 120 minutes into the search is stopped, and so is any relaxation at 180 minutes.", "Fixed settings of DFT's correction of a hop: it takes up to 10 quasi-Newton steps, which start from the potential's force constants and move no atom over 0.2 Å. They end once the next is predicted to change the energy by under 0.02 eV, or 0.06 after the last that is allowed, and that change is added. A saddle whose first forces reach 0.15 eV/Å (rms) is also tested by a step off it, if any step is left.", "The remaining notes are on the crystal's structure and ground state.", "The gap in r²SCAN is typically 20 to 30% too narrow, by our tests."], "values": {"barrier_eV": 1.77, "path_crosses_the_crystal": "along c", "hops_calculated_in_DFT": [{"between": "two Ca sites", "length_Å": 3.65, "direction": "in the bc plane", "saddle_above_the_lowest_form_eV": 1.77}], "neighbours_of_the_moving_ion": {"at_the_limiting_saddle": "3 O at 2.14 to 2.20 Å, 1 more O at 2.71 Å and 4 Ga at 2.84 to 3.15 Å", "nearest_other_atom_there": "O at 3.19 Å", "nearest_O_there_had_they_not_moved": "1.66 to 2.18 Å", "nearest_O_when_it_is_on_its_lattice_site": "7 at 2.31 to 2.56 Å"}, "size_correction_in_the_barrier_eV": -0.18, "by_the_learned_potential_alone": {"barrier_eV": 1.57, "energies_along_the_limiting_hop_without_size_correction_eV": [0.0, 0.22, 0.77, 1.4, 1.75, 1.37, 0.78, 0.23, 0.0], "limiting_hop_bows_by_Å": 0.5}}, "structure": {"cell": {"a": 14.58, "b": 5.571, "c": 5.352}, "sites": [["Ca", "8c", 0.1071, 0.0276, 0], ["Ga", "4a", 0, 0, 0.4883], ["Ga", "4b", 0.25, 0.5707, 0.0353], ["O", "4b", 0.25, 0.6237, 0.3853], ["O", "8c", 0.0142, 0.7457, 0.24], ["O", "8c", 0.1411, 0.0701, 0.4578]], "relaxed_in": "r²SCAN", "starting_structure": "a calculated one from the Materials Project"}, "ground_state": {"method": "r²SCAN", "program": "dft", "energy_above_hull_meV_per_atom": 9, "magnetic_order": "none"}, "notes_on_the_results": {"notes": ["On the potential's vacancy and saddle, r²SCAN found forces of 0.40 eV/Å (rms). Relaxing them in r²SCAN moved atoms by up to 0.12 Å. That took 2 steps for the vacancy and 2 steps for the saddle.", "Of 6 candidate hops, the potential has a finished band for each. With no correction for the cell's size, it has the limiting hop's top at 1.75 eV. The lowest hops that this calculation left to the potential are one of 4.17 Å along a, with its top at 1.79 eV; one of 3.14 Å in the ab plane, at 2.22 eV; one of 4.09 Å along ⟨011⟩, at 2.62 eV.", "Joining hops into one network in all three directions takes 1.84 eV, by a calculation that rests partly on structures which only the potential relaxed.", "In the supercell the potential has 1.75 eV for the saddle that limits its own easiest path, and on the same structures, with no atom moved, a second potential, PET-OMat, has 1.75 eV."]}, "run_times": {"this_property": ["The learned potential PET-MAD, relaxations and nudged elastic bands for a vacancy's hops, then single points of the smaller cell in PET-OMat (71 atoms, at least 6 paths, minima and saddles relaxed again with 287 atoms): 32 min on 16 vCPUs (AMD EPYC).", "The learned potential PET-MAD, finite-difference Hessian to precondition DFT's steps, 2 runs (71 atoms): 82 to 84 s each on 4 vCPUs (AMD EPYC).", "r²SCAN single point, 7 runs (71 atoms, 1 k-point, charged cell): 17 to 24 s each on 4 vCPUs (AMD EPYC), summing to 2.4 min.", "Together these used 8.8 vCPU-hours."]}}